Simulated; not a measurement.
{"formula": "Ba2TiVO6", "space_group": "I4/mmm", "property": "relaxed structure and formation energy", "method": {"name": "r²SCAN+U (U = 1.4 eV on Ti and 1 eV on V)", "program": "dft", "known_error": "On oxides and halides with a U in our tests, it missed measured formation enthalpies by 0.03 eV per atom and volumes by 1% on average. Its competing phases and elements may have used one too. Put on one zero, their energies agreed within 0.13 meV per atom in nine of ten, but about one magnetic run in fifty ended in another state."}, "notes": ["A learned potential took the relaxation's first steps, and DFT finished it. No distortion of lower symmetry was looked for, except any that an order of spins or orbitals brings, so the crystal may be unstable against one.", "The hull is built from a list of measured and predicted phases of these elements, in the same method. Most of those were relaxed by a learned potential and then loosely by DFT, which in a few left the potential's cell as it was.", "The energies of the metals with a U, and of O₂, F₂ and Cl₂, each have a shift that is fitted to measured formation enthalpies.", "A label such as O1 counts that element's sites, in the structure's order.", "The formation energy is relative to bcc Ba, Ti's fitted energy, V's fitted energy and O₂'s fitted energy.", "Our list of phases has no other structure of this formula, so none was compared.", "Its gap is called direct or indirect in the zone of the magnetic cell, which is twice as large as the crystal's primitive cell and folds its bands.", "In our tests on six oxides and oxyhalides of Ti or V with one d electron, the gap in r²SCAN with a U was 0.1 to 0.7 eV too narrow in three, but about 0.8 too wide in the three whose measured gaps are only 0.1 to 0.2 eV.", "r²SCAN+U can choose the wrong magnetic order, or give one to a crystal that really has none.", "A U can give moments to a compound with one d electron that really has none, as it does the metal SrVO₃, and VO₂, whose ions really pair."], "caution": "Some of these results are doubtful; see the notes after them.", "structure": {"cell": {"a": 5.67, "c": 7.851}, "sites": [["Ba", "4d", 0, 0.5, 0.25], ["Ti", "2a", 0, 0, 0], ["V", "2b", 0, 0, 0.5], ["O", "4e", 0, 0, 0.263], ["O", "8h", 0.2454, 0.2454, 0]], "relaxed_in": "r²SCAN+U (U = 1.4 eV on Ti and 1 eV on V)", "before_relaxation": {"source": "a calculated one from the Alexandria database", "space_group": "I4/mmm", "cell": {"a": 5.736, "c": 7.96}, "sites": [["Ba", "4d", 0, 0.5, 0.25], ["Ti", "2a", 0, 0, 0], ["V", "2b", 0, 0, 0.5], ["O", "4e", 0, 0, 0.2623], ["O", "8h", 0.2444, 0.2444, 0]]}}, "values": {"formation_energy_eV_per_atom": -3.137, "energy_above_hull_meV_per_atom": 46, "band_gap_eV": 0.71, "gap_is_direct": true, "least_direct_gap_eV": 0.71, "density_g_per_cm3": 6.18, "volume_Å3_per_atom": 12.62, "magnetic_order": "antiferromagnetic", "kind_of_order_is_decided_in_this_method": true, "net_moment_μB_per_formula_unit": 0.0, "dimensions_of_bonding": 3, "is_polar": false, "nearest_neighbours_Å": {"V–O": 1.86, "Ti–O": 1.97, "Ba–O": 2.81}, "neighbours": {"Ba": "12 O (8 at 2.81 and 4 at 2.84 Å) [BaO₁₂ cuboctahedron]", "Ti": "6 O (4 at 1.97 and 2 at 2.07 Å) [TiO₆ octahedron]", "V": "6 O (2 at 1.86 and 4 at 2.04 Å) [VO₆ octahedron]", "O1": "1 V at 1.86 Å, 1 Ti at 2.07 Å (V–O–Ti 180°) and 4 Ba at 2.84 Å", "O2": "1 Ti at 1.97 Å, 1 V at 2.04 Å (Ti–O–V 180°) and 4 Ba at 2.81 Å"}, "shortest_distances_of_other_pairs_Å": {"Ba–Ti": 3.45, "Ba–V": 3.45, "Ba–Ba": 3.93, "Ti–V": 3.93}, "lowest_mixture_of_other_formulas": [{"formula": "BaTiO3", "space_group": "R3m", "share_of_atoms": 0.5, "formation_energy_eV_per_atom": -3.412, "structure_is_from": "the Materials Project"}, {"formula": "Ba3V2O8", "space_group": "R-3m", "share_of_atoms": 0.422, "formation_energy_eV_per_atom": -3.077, "structure_is_from": "the Materials Project"}, {"formula": "BaV10O15", "space_group": "Cmce", "share_of_atoms": 0.07, "formation_energy_eV_per_atom": -2.559, "structure_is_from": "the Materials Project"}, {"formula": "V", "share_of_atoms": 0.008}], "energy_above_that_mixture_meV_per_atom": 46}, "notes_on_the_results": {"notes": ["Through its 12 O, Ba shares faces with 6 Ba, 4 Ti and 4 V, and corners with 12 Ba. Through its 6 O, Ti shares faces with 8 Ba, and corners with 6 V. Through its 6 O, V shares faces with 8 Ba, and corners with 6 Ti.", "The lowest calculated mixture of competing phases rests on the fitted energy of V, with which that metal's compounds are usually off by 0.1 eV for each of its atoms, and seldom by over 0.3. Alloys and other metal-rich compounds of V are left out in r²SCAN+U, and one of them might lower the mixture.", "Occupations of the d shells' natural orbitals, out of 1 for each spin, with U = 1.4 eV on Ti and 1 eV on V: Ti, 0.29, 0.26, 0.21, 0.18 × 2 in both spins; V, majority 0.98, 0.35, 0.27, 0.25 × 2 and minority 0.31, 0.27, 0.19 × 2, 0.13.", "The electrons with a U may settle in several states, and this is the lowest that a search found in this cell."]}, "run_times": {"relaxation_and_ground_state": ["The learned potential PET-OMat, first guess at the structure, which DFT may not use (10 atoms): 9 s on 4 vCPUs (AMD EPYC).", "r²SCAN+U single point, 11 runs: from 7 s (10 atoms, 5×5×5 k-mesh, light settings) to 28 s (10 atoms, 8×8×8 k-mesh, spin-polarised) on 4 vCPUs (AMD EPYC), summing to 2.8 min.", "r²SCAN+U single point (20 atoms, 108 k-points, spin-polarised, light settings): 13 s on 16 vCPUs (AMD EPYC).", "r²SCAN+U search for the lowest filling of the orbitals, 2 runs (spin-polarised, light settings): 13 s (20 atoms, 16 k-points) and 19 s (10 atoms, 3×3×3 k-mesh) on 4 vCPUs (AMD EPYC).", "r²SCAN+U relaxation (10 atoms, 5×5×5 k-mesh, spin-polarised, 6 steps): 18 s on 4 vCPUs (AMD EPYC).", "r²SCAN+U relaxation, 3 runs (spin-polarised): from 7 s (10 atoms, 7×7×7 k-mesh, 2 steps) to 32 s (20 atoms, 192 k-points, 5 steps) on 16 vCPUs (AMD EPYC), summing to 47 s.", "r²SCAN+U single point with band energies, 3 runs (20 atoms, 192 k-points, spin-polarised): from 15 s (bands at 7 k-points) to 44 s (bands at 109 k-points) on 16 vCPUs, summing to 79 s.", "Together these used 52 vCPU-minutes."]}}